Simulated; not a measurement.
{"material": "amorphous SiO₂/largely crystalline HfO₂ with an oxide layer of 75% Al and 25% B", "family": "dipole layers between amorphous silica and largely crystalline hafnia", "design": {"dopant": "Al", "codopant": "B", "share": 25}, "added_cations_1e14_per_cm2": {"Al": 5.44, "B": 1.81}, "method": "Learned potentials made this structure. NEP89 quenched the two films, and PET-MAD relaxed them, and then, with every mass set to 25 u, melted the middle of the stack at 5000 K, held it at 3200 K for 4.5 ps, cooled it to 1400 K in 9 ps and then to 100 K, and relaxed it. r²SCAN at 500 eV (PAW, Γ point, dipole correction) then relaxed it for up to 12 steps, towards 0.12 eV/Å. Atoms tagged 0 stayed where the potentials put them, and those tagged 2 moved as one body. The undoped stacks' and crystalline oxides' values were calculated beforehand in the DFT code, with the same PAW files. A threshold shift is the vacuum step of a blank, which is the same stack with a layer of HfO₂, less this stack's.", "check_against_measurements": "This method missed its check: for six elements, differences between mean shifts were 0.32 V off, where 0.25 was allowed and predicting no change gives 0.44. That supports a large change's direction, and not its size. The other quantities are unchecked. Measured with Al alone, in other stacks: +40 mV for each 10¹⁴/cm² (Suarez-Segovia et al., IEEE Electron Device Letters), and +0.12 V for 0.56 nm of its oxide (Zheng et al., IEEE Transactions on Electron Devices, 2022). No measured shift was compared for B.", "limits": "There is no silicon channel, gate metal or fixed charge, and the layer was put at the interface by hand. The potentials have no explicit long-range electrostatics. PET-MAD's energies favour large dipoles more than r²SCAN's do, so it probably exaggerates differences between layers. The slab's free faces can set its gap. The melt's height is fixed by an assumed volume for each oxide, which the added thickness mostly repeats.", "note": "This is one small glass. Its step scatters from glass to glass by 0.6 to 1.2 V, depending on the layer, so only the mean of many is a prediction. A state's shares are as the DFT code divides it among the atoms, and another division would give other shares.", "zero_of_the_shifts": "The blank only adds HfO₂ to HfO₂, which should shift nothing, yet its vacuum step lies 0.26 ± 0.05 V from that of the stack with no layer, for an unknown cause. So the zero of these shifts is unsure by about that much, and those from the blank were mostly more negative than the measured ones.", "threshold_shift_of_all_cells_V": {"mean": 0.13, "standard_error": 0.077, "cells": 128, "mean_from_the_stack_with_no_layer": 0.394}, "r2SCAN": {"vacuum_step_hafnia_less_silica_eV": -1.768, "slab_gap_eV": 4.142, "highest_filled_state_shares": {"O": 0.94, "Si": 0.01, "Hf": 0.03, "Al": 0.01, "B": 0.01}, "lowest_empty_state_shares": {"O": 0.4, "Si": 0.0, "Hf": 0.6, "Al": 0.0, "B": 0.0}, "threshold_shift_V": 0.306, "largest_force_left_eV_per_angstrom": 0.079, "dopants": {"Al": {"effective_coordination_number": 4.07, "oxygen_bond_angstrom": 1.793, "share_of_its_oxygens_on_Si": 0.59, "share_of_its_oxygens_on_Hf": 0.45}, "B": {"effective_coordination_number": 2.87, "oxygen_bond_angstrom": 1.365, "share_of_its_oxygens_on_Si": 0.0, "share_of_its_oxygens_on_Hf": 0.83}}, "Si_O_Si_bridges": 42, "oxygens_on_one_Si": 13, "O_O_bonds": 0}, "structure_from_the_learned_potentials": {"cell_angstrom": [10.5, 10.5, 28.0], "elements": "O Si O O O O O O O O O O O Si Si Si O O Si Si O O O O Si Si O Si Si O Si O Si O O O O Si O Si Si O O O Si O O O O O Si O O O O O O O Si O Si O Si O O Si Si Si Si O O O Hf O O Hf Hf O O O O O O O O O O O O Hf O O O Hf O Hf O O O O O O Hf O Hf O O Hf Hf Hf O O Hf O O O Hf Hf O O O O Hf O Hf Hf O Hf O Hf O Hf O O Hf Hf O O O Hf O O O Hf O O O O Al Al O O Al O O Al O B Al O B O O Al", "tags": "01100111000100001100110111110001100100111000001010010110000111100011001111121122222111212221111211212221112211212222112211212122112221122211121211111111111111111111", "positions_angstrom": [[9.02, 7.674, 5.917], [5.186, 8.359, 14.869], [4.78, 5.553, 12.525], [6.569, 7.898, 8.527], [5.704, 0.952, 7.568], [0.511, 1.013, 11.655], [8.634, 10.006, 12.618], [2.677, 1.907, 9.4], [7.184, 9.766, 5.979], [5.627, 4.313, 5.351], [6.888, 3.154, 7.235], [1.501, 3.522, 11.167], [9.786, 10.264, 5.876], [10.114, 6.482, 6.255], [3.222, 9.884, 6.197], [6.782, 3.162, 5.607], [4.641, 8.095, 12.943], [2.435, 6.579, 13.312], [4.653, 4.762, 6.616], [9.652, 3.538, 5.891], [5.614, 5.8, 10.127], [0.91, 6.106, 10.51], [3.261, 10.345, 7.749], [5.856, 2.212, 9.632], [5.449, 4.685, 11.32], [2.322, 6.275, 9.663], [3.277, 6.977, 10.795], [9.183, 8.651, 11.91], [9.175, 4.836, 8.513], [6.327, 1.685, 5.116], [5.993, 0.391, 6.044], [6.945, 10.303, 9.726], [1.283, 10.113, 11.543], [0.166, 2.249, 5.75], [3.303, 5.57, 6.192], [0.247, 8.87, 11.65], [5.41, 5.811, 7.582], [2.508, 6.942, 6.609], [9.043, 2.257, 13.04], [6.106, 0.884, 10.612], [7.662, 8.956, 9.213], [2.224, 7.022, 8.201], [3.272, 8.268, 6.116], [9.987, 6.098, 7.847], [8.67, 9.215, 6.407], [1.891, 0.118, 5.575], [8.401, 8.314, 10.51], [4.352, 3.371, 7.453], [10.043, 4.304, 12.346], [10.084, 5.055, 5.444], [0.534, 0.724, 6.279], [9.761, 4.233, 9.865], [1.067, 7.062, 5.897], [1.924, 9.926, 10.037], [6.887, 4.075, 11.667], [8.748, 9.251, 8.029], [8.274, 3.358, 5.035], [9.363, 3.619, 7.474], [5.638, 2.512, 8.041], [4.225, 3.595, 10.978], [8.035, 0.93, 13.04], [2.455, 9.953, 12.628], [0.319, 4.689, 10.974], [4.597, 10.316, 5.476], [0.81, 0.624, 7.908], [6.348, 6.304, 8.782], [2.854, 3.34, 10.153], [3.729, 6.784, 12.385], [2.168, 0.381, 8.798], [7.698, 5.417, 8.777], [6.986, 1.364, 11.89], [2.689, 4.716, 9.266], [0.245, 7.408, 17.625], [7.232, 0.871, 19.329], [7.358, 6.034, 18.4], [1.894, 0.848, 22.532], [2.44, 0.222, 18.95], [3.897, 1.526, 18.969], [3.643, 7.247, 22.964], [3.643, 10.054, 22.904], [7.142, 10.056, 22.912], [7.145, 1.997, 22.963], [3.643, 4.804, 22.91], [4.833, 0.175, 11.295], [7.033, 3.626, 19.34], [2.993, 10.13, 17.058], [8.883, 4.851, 20.956], [3.085, 4.951, 15.628], [8.892, 7.572, 21.148], [8.892, 0.85, 22.534], [5.392, 10.099, 20.951], [8.72, 1.486, 17.272], [3.644, 4.382, 19.219], [5.827, 1.954, 18.69], [7.42, 8.7, 19.221], [1.894, 6.099, 22.536], [7.47, 0.844, 14.534], [1.671, 7.734, 16.18], [8.882, 10.1, 20.95], [5.792, 1.152, 16.767], [7.141, 4.807, 22.918], [5.392, 4.851, 20.955], [5.394, 0.849, 22.536], [8.955, 7.43, 12.934], [5.5, 5.185, 18.86], [5.086, 6.92, 17.966], [3.643, 1.995, 22.962], [0.144, 3.435, 21.436], [0.061, 2.281, 17.423], [1.696, 4.918, 18.847], [1.891, 4.846, 20.954], [10.301, 6.089, 19.109], [3.645, 8.684, 21.433], [1.894, 2.32, 21.145], [5.393, 7.572, 21.151], [1.891, 10.095, 20.949], [3.462, 8.078, 17.431], [8.846, 4.786, 18.84], [0.141, 10.054, 22.902], [0.144, 7.247, 22.962], [2.253, 6.798, 18.463], [10.418, 8.821, 19.007], [0.144, 8.684, 21.432], [9.409, 4.109, 16.882], [7.143, 3.44, 21.439], [8.819, 10.282, 18.79], [7.145, 7.248, 22.965], [3.644, 3.436, 21.436], [0.023, 3.521, 19.273], [8.456, 6.563, 14.599], [0.145, 1.995, 22.961], [8.892, 6.101, 22.54], [5.396, 2.322, 21.15], [5.399, 3.734, 17.431], [6.997, 7.922, 17.452], [5.394, 6.1, 22.54], [8.893, 2.324, 21.148], [0.142, 4.805, 22.907], [6.666, 7.667, 15.018], [3.598, 3.429, 16.58], [5.303, 9.068, 16.547], [1.893, 7.569, 21.147], [3.458, 9.016, 19.289], [7.143, 8.689, 21.436], [4.746, 9.966, 14.405], [7.733, 4.883, 14.089], [0.432, 0.794, 18.686], [3.308, 1.748, 15.418], [4.157, 9.832, 12.647], [2.458, 6.515, 15.045], [0.843, 5.39, 16.951], [1.965, 3.186, 17.643], [4.382, 0.225, 16.048], [8.001, 9.664, 16.958], [1.656, 2.422, 13.762], [8.248, 3.926, 12.75], [0.91, 1.534, 15.807], [1.904, 1.855, 14.936], [0.381, 2.477, 12.57], [8.912, 7.216, 16.654], [10.29, 4.985, 16.195], [3.98, 7.416, 15.396], [10.174, 5.509, 14.976], [7.502, 0.696, 16.231]]}, "structure_after_r2SCAN": {"cell_angstrom": [10.5, 10.5, 28.0], "elements": "O Si O O O O O O O O O O O Si Si Si O O Si Si O O O O Si Si O Si Si O Si O Si O O O O Si O Si Si O O O Si O O O O O Si O O O O O O O Si O Si O Si O O Si Si Si Si O O O Hf O O Hf Hf O O O O O O O O O O O O Hf O O O Hf O Hf O O O O O O Hf O Hf O O Hf Hf Hf O O Hf O O O Hf Hf O O O O Hf O Hf Hf O Hf O Hf O Hf O O Hf Hf O O O Hf O O O Hf O O O O Al Al O O Al O O Al O B Al O B O O Al", "tags": "01100111000100001100110111110001100100111000001010010110000111100011001111121122222111212221111211212221112211212222112211212122112221122211121211111111111111111111", "positions_angstrom": [[9.02, 7.674, 5.917], [5.011, 8.444, 14.725], [4.706, 5.592, 12.506], [6.569, 7.898, 8.527], [5.704, 0.952, 7.568], [0.391, 1.03, 11.538], [8.574, 10.034, 12.614], [2.662, 1.898, 9.41], [7.184, 9.766, 5.979], [5.627, 4.313, 5.351], [6.888, 3.154, 7.235], [1.448, 3.53, 11.145], [9.786, 10.264, 5.876], [10.114, 6.482, 6.255], [3.222, 9.884, 6.197], [6.782, 3.162, 5.607], [4.53, 8.152, 12.844], [2.313, 6.626, 13.168], [4.653, 4.762, 6.616], [9.652, 3.538, 5.891], [5.601, 5.825, 10.128], [0.878, 6.12, 10.492], [3.261, 10.345, 7.749], [5.812, 2.24, 9.622], [5.39, 4.714, 11.31], [2.285, 6.264, 9.636], [3.261, 6.985, 10.72], [9.112, 8.689, 11.882], [9.175, 4.836, 8.513], [6.327, 1.685, 5.116], [5.993, 0.391, 6.044], [6.895, 10.313, 9.662], [1.189, 10.144, 11.493], [0.166, 2.249, 5.75], [3.303, 5.57, 6.192], [0.183, 8.882, 11.649], [5.41, 5.811, 7.582], [2.508, 6.942, 6.609], [8.952, 2.278, 12.968], [6.037, 0.876, 10.533], [7.636, 8.974, 9.181], [2.224, 7.022, 8.201], [3.272, 8.268, 6.116], [9.987, 6.098, 7.847], [8.67, 9.215, 6.407], [1.891, 0.118, 5.575], [8.359, 8.353, 10.484], [4.352, 3.371, 7.453], [9.968, 4.329, 12.315], [10.084, 5.055, 5.444], [0.534, 0.724, 6.279], [9.745, 4.223, 9.859], [1.067, 7.062, 5.897], [1.887, 9.912, 10.022], [6.814, 4.08, 11.66], [8.748, 9.251, 8.029], [8.274, 3.358, 5.035], [9.363, 3.619, 7.474], [5.638, 2.512, 8.041], [4.169, 3.624, 10.972], [7.937, 0.96, 12.962], [2.345, 10.053, 12.6], [0.284, 4.713, 10.968], [4.597, 10.316, 5.476], [0.81, 0.624, 7.908], [6.348, 6.304, 8.782], [2.805, 3.342, 10.144], [3.652, 6.812, 12.312], [2.168, 0.381, 8.798], [7.698, 5.417, 8.777], [6.908, 1.354, 11.802], [2.632, 4.703, 9.241], [0.046, 7.562, 17.448], [7.019, 1.013, 19.122], [7.148, 6.149, 18.18], [1.671, 1.005, 22.308], [2.199, 0.339, 18.714], [3.649, 1.642, 18.743], [3.42, 7.404, 22.74], [3.42, 10.211, 22.681], [6.918, 10.213, 22.689], [6.922, 2.154, 22.739], [3.42, 4.961, 22.686], [4.735, 0.185, 11.168], [6.831, 3.763, 19.127], [2.79, 10.215, 16.854], [8.66, 5.008, 20.732], [2.916, 5.073, 15.488], [8.669, 7.729, 20.925], [8.669, 1.007, 22.311], [5.169, 10.256, 20.727], [8.506, 1.637, 17.086], [3.439, 4.46, 18.995], [5.593, 2.086, 18.528], [7.215, 8.835, 19.034], [1.67, 6.256, 22.313], [7.273, 0.939, 14.407], [1.468, 7.858, 15.998], [8.659, 10.256, 20.727], [5.58, 1.257, 16.616], [6.918, 4.964, 22.694], [5.169, 5.008, 20.732], [5.171, 1.006, 22.312], [8.815, 7.448, 12.854], [5.295, 5.303, 18.639], [4.884, 7.047, 17.8], [3.42, 2.152, 22.739], [-0.079, 3.592, 21.213], [-0.138, 2.395, 17.19], [1.497, 5.033, 18.626], [1.668, 5.003, 20.73], [10.087, 6.223, 18.903], [3.422, 8.841, 21.21], [1.671, 2.477, 20.921], [5.17, 7.729, 20.927], [1.668, 10.252, 20.726], [3.253, 8.184, 17.259], [8.648, 4.916, 18.612], [-0.082, 10.211, 22.678], [-0.079, 7.404, 22.739], [2.044, 6.924, 18.29], [10.234, 8.979, 18.826], [-0.079, 8.841, 21.209], [9.249, 4.239, 16.641], [6.92, 3.597, 21.216], [8.617, 10.445, 18.594], [6.922, 7.405, 22.741], [3.421, 3.592, 21.212], [-0.184, 3.652, 19.047], [8.264, 6.62, 14.501], [-0.078, 2.152, 22.738], [8.669, 6.258, 22.316], [5.172, 2.479, 20.927], [5.203, 3.851, 17.222], [6.799, 8.041, 17.285], [5.171, 6.257, 22.317], [8.67, 2.48, 20.925], [-0.081, 4.962, 22.684], [6.479, 7.731, 14.897], [3.422, 3.517, 16.368], [5.114, 9.173, 16.394], [1.67, 7.726, 20.923], [3.229, 9.148, 19.092], [6.92, 8.846, 21.213], [4.617, 10.054, 14.257], [7.615, 4.888, 14.063], [0.2, 0.949, 18.497], [3.135, 1.792, 15.276], [4.038, 9.888, 12.525], [2.251, 6.62, 14.898], [0.665, 5.546, 16.77], [1.747, 3.315, 17.381], [4.201, 0.313, 15.883], [7.807, 9.787, 16.784], [1.498, 2.479, 13.671], [8.18, 3.955, 12.726], [0.741, 1.492, 15.665], [1.738, 1.852, 14.814], [0.262, 2.487, 12.457], [8.727, 7.324, 16.489], [10.145, 5.12, 15.99], [3.783, 7.525, 15.244], [10.066, 5.664, 14.775], [7.28, 0.821, 16.093]]}, "run_times": ["melt and quench of 2 cells with the learned potential PET-MAD, 64 runs (164 atoms): 2,180 to 7,327 s each on 4 vCPUs (AMD EPYC, Intel Xeon).", "r²SCAN relaxation, 128 runs (164 atoms): 112 to 1,046 s each on 16 vCPUs (AMD EPYC, Intel Xeon).", "HSE06 single point, 4 runs (164 atoms): 366 to 703 s each on 16 vCPUs (AMD EPYC)."]}